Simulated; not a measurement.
{"formula": "RbZnFe2Br8", "space_group": "C2/m", "property": "band gap", "method": {"name": "HSE06, without phonons or spin–orbit coupling", "program": "dft", "known_error": "In our tests on 44 magnetic insulators of 3d metals, HSE06 missed the measured gap, mostly an edge of absorption, by 0.7 eV on average, and was usually too wide."}, "notes": ["The least direct gap is taken within one spin.", "HSE06's band edges were sought on its k-mesh, at points where the ground state's bands lie at or near their edges, and where its own levels pointed to a narrower gap. So a place that symmetry doesn't fix is usually taken from those bands, and is only rough.", "HSE06 can hold up moments and open a false gap in a compound that is really a metal, as many with one d electron or a mixed valence are.", "Coordinates of k are in the reciprocal axes of the conventional cell.", "The remaining notes are on the crystal's structure and ground state.", "r²SCAN+U+rVV10 can choose the wrong magnetic order, or give one to a crystal that really has none."], "caution": "Some of these results are doubtful; see the notes after them.", "structure": {"cell": {"a": 10.742, "b": 7.392, "c": 9.538, "beta": 99.85}, "sites": [["Rb", "2a", 0, 0, 0], ["Zn", "2c", 0, 0, 0.5], ["Fe", "4i", 0.3911, 0, 0.7128], ["Br", "4i", 0.2389, 0, 0.4952], ["Br", "4i", 0.3178, 0, 0.9325], ["Br", "8j", 0.0336, 0.2457, 0.7023]], "relaxed_in": "r²SCAN+U+rVV10 (U = 2.5 eV on Fe)", "starting_structure": "a calculated one from the Alexandria database"}, "values": {"band_gap_eV": 0.7, "gap_type": "indirect, but nearly direct", "valence_top_at": "near k = (0.49, 0.5, −0.5)", "conduction_bottom_at": "zone-boundary point k = (1, 0, −0.5)", "least_direct_gap_eV": 0.72, "least_direct_gap_at": "near k = (0.49, 0.5, −0.5)", "sizes_of_the_largest_moments_within_atomic_spheres_μB": {"Fe": 3.95, "Br": 0.16}}, "ground_state": {"method": "r²SCAN+U+rVV10", "program": "dft", "energy_above_hull_meV_per_atom": 109, "band_gap_eV": 0.0, "magnetic_order": "ferromagnetic", "kind_of_order_is_decided_in_this_method": false}, "notes_on_the_results": {"notes": ["Both edges belong to the minority spin.", "HSE06's state is the lower of two that were found with the d or f orbitals filled differently, by 12 meV per atom.", "The structure was relaxed as a metal's, since r²SCAN+U+rVV10 leaves it no gap.", "The remaining notes are on the crystal's structure and ground state.", "The magnetic order is undecided, since the lowest states are too close to rank with confidence.", "The ground state's Fermi level lies about 0.2 eV above a gap of about 0.5 eV, with 1 electron between them for every 12 atoms, and about 0.2 eV below a gap of about 1.3 eV, with 1 hole between them for every 12 atoms.", "The crystal comes out as a metal with its U, which suits insulators: a U favours moments, and an order of charges or orbitals that would open a gap can be missed."]}, "run_times": {"this_property": ["HSE06 single point with band energies (12 atoms, 48 k-points, bands at 6 k-points, spin-polarised): 82 s on 16 vCPUs (Intel Xeon).", "HSE06 single point with band energies, 3 runs (12 atoms, 48 k-points, spin-polarised): from 71 s (bands at 6 k-points) to 2.0 min (bands at 15 k-points) on 32 vCPUs (Intel Xeon), summing to 4.9 min.", "PBEsol+U single point, 2 runs (12 atoms, 9 k-points, spin-polarised): 6 to 14 s each on 4 vCPUs (Intel Xeon).", "PBEsol+U search for the lowest filling of the orbitals (12 atoms, 9 k-points, spin-polarised, light settings): 2.0 min on 4 vCPUs (Intel Xeon).", "Together these used 3.2 vCPU-hours."]}}